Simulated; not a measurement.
{"series": "The step along [0-11] (that of faces tilted towards (100)) between (211) terraces, on the (411) faces of bcc crystals", "what_changes": "the crystal", "about": "These values are gathered from the members' own records, and the series may have further members that aren't given here. A pair of members is compared in the methods that have both. The methods disagree on it if two put it in opposite orders, each by more than any stated margin, and it's otherwise too close to tell if one is within that margin. Signs are counted likewise. A percentage is null where the mean size is within the margin. Agreement between methods doesn't show that they're right.", "quantities": [{"quantity": "the step's energy, in meV/Å", "methods_and_checks": ["Single points in VASP on PBEsol's structures, each stretched to the method's own bulk lattice, at 0 K and with no reconstruction. The slabs are about 18 Å thick, with 0.3 eV of smearing. The method missed our check against 13 measured step energies: r²SCAN+rVV10 was within 20% on Cu, Ag, Pt and Pb, but far off on TiN(111) and Nb(110). Its dipoles were 28% and 76% under two measured ones."], "members": [{"member": "Mo", "r²SCAN+rVV10": 97.7, "PBEsol": 92.6, "RPBE": 80.9, "LDA": 95.5}, {"member": "W", "r²SCAN+rVV10": 142.3, "PBEsol": 132.7, "RPBE": 121.6, "LDA": 133.7}], "agreement": {"margin": 3.0, "all methods": {"on_each_member's_sign": {"agree": 2, "disagree": 0}, "on_each_pair's_order": {"agree": 1, "disagree": 0}}, "PBEsol against r²SCAN+rVV10": {"on_each_member's_sign": {"agree": 2, "disagree": 0}, "on_each_pair's_order": {"agree": 1, "disagree": 0}, "mean_difference": -7.35, "mean_absolute_difference_as_percent_of_the_mean_size": 6.1, "mean_absolute_difference_in_changes_between_members_as_percent_of_their_mean_size": 10.1}, "RPBE against r²SCAN+rVV10": {"on_each_member's_sign": {"agree": 2, "disagree": 0}, "on_each_pair's_order": {"agree": 1, "disagree": 0}, "mean_difference": -18.8, "mean_absolute_difference_as_percent_of_the_mean_size": 15.6, "mean_absolute_difference_in_changes_between_members_as_percent_of_their_mean_size": 8.7}, "LDA against r²SCAN+rVV10": {"on_each_member's_sign": {"agree": 2, "disagree": 0}, "on_each_pair's_order": {"agree": 1, "disagree": 0}, "mean_difference": -5.4, "mean_absolute_difference_as_percent_of_the_mean_size": 4.5, "mean_absolute_difference_in_changes_between_members_as_percent_of_their_mean_size": 14.3}}}, {"quantity": "the step's dipole, in debye for each period", "methods_and_checks": ["Single points in VASP on PBEsol's structures, each stretched to the method's own bulk lattice, at 0 K and with no reconstruction. The slabs are about 18 Å thick, with 0.3 eV of smearing. The method missed our check against 13 measured step energies: r²SCAN+rVV10 was within 20% on Cu, Ag, Pt and Pb, but far off on TiN(111) and Nb(110). Its dipoles were 28% and 76% under two measured ones."], "members": [{"member": "Mo", "r²SCAN+rVV10": 0.156, "PBEsol": 0.145, "RPBE": 0.154, "LDA": 0.138}, {"member": "W", "r²SCAN+rVV10": 0.167, "PBEsol": 0.159, "RPBE": 0.171, "LDA": 0.151}], "agreement": {"margin": 0.02, "all methods": {"on_each_member's_sign": {"agree": 2, "disagree": 0}, "on_each_pair's_order": {"agree": 0, "disagree": 0, "too_close_to_tell": 1}}, "PBEsol against r²SCAN+rVV10": {"on_each_member's_sign": {"agree": 2, "disagree": 0}, "on_each_pair's_order": {"agree": 0, "disagree": 0, "too_close_to_tell": 1}, "mean_difference": -0.0095, "mean_absolute_difference_as_percent_of_the_mean_size": 5.9, "mean_absolute_difference_in_changes_between_members_as_percent_of_their_mean_size": null}, "RPBE against r²SCAN+rVV10": {"on_each_member's_sign": {"agree": 2, "disagree": 0}, "on_each_pair's_order": {"agree": 0, "disagree": 0, "too_close_to_tell": 1}, "mean_difference": 0.001, "mean_absolute_difference_as_percent_of_the_mean_size": 1.9, "mean_absolute_difference_in_changes_between_members_as_percent_of_their_mean_size": null}, "LDA against r²SCAN+rVV10": {"on_each_member's_sign": {"agree": 2, "disagree": 0}, "on_each_pair's_order": {"agree": 0, "disagree": 0, "too_close_to_tell": 1}, "mean_difference": -0.017, "mean_absolute_difference_as_percent_of_the_mean_size": 10.5, "mean_absolute_difference_in_changes_between_members_as_percent_of_their_mean_size": null}}}]}